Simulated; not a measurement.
{"formula": "YNiAl", "space_group": "P-62m", "property": "surface energy and work function", "of": {"face": "(0 0 0 1)", "terminations": ["Y3Ni, with Ni2Al3 at 1.90 Å beneath it as cut", "Ni2Al3, with Y3Ni at 1.91 Å beneath it as cut"]}, "method": {"name": "r²SCAN on a slab", "program": "dft", "known_error": "In our r²SCAN tests, work functions were 0.2 eV too low on average and up to 0.7 (37 faces of 16 crystals), and five elements' mean surface energies within 21% of measurement; compounds' are untested."}, "notes": ["The slab has no spin, so any moment that Ni would take up at the face is left out.", "The surface stress is rough: in our test on one face of a metal, it went from 0.8 to 1.9 N/m with the mesh and the thickness.", "The cut breaks 21.1 Y–Al (3.10 to 3.18 Å), 14.1 Y–Ni (2.84 Å) and 7.0 Ni–Al (2.52 Å) bonds per nm², for the two new faces together.", "The slab's two sides differ, so its energy and stress are their means, and any pair of numbers is in the order of the terminations.", "The slab is bare and stoichiometric. A learned potential (PET-OMat) chose its cut and starting positions, from which r²SCAN relaxed it, with its middle held. A reconstruction may have been missed, and no other thickness was tried.", "The remaining notes are on the crystal's structure and ground state.", "A real form can lie above another if it is made at high pressure or temperature. DFT can also misrank two forms, as r²SCAN puts rutile above anatase, and hcp Co above bcc."], "caution": "The crystal's structure or ground state is in some doubt; see the notes after the results.", "values": {"mean_surface_energy_J_per_m2": 1.66, "work_function_eV": [3.21, 4.31], "mean_tensile_surface_stress_averaged_over_directions_N_per_m": 1.1, "outer_atoms_move_out_from_slab_middle_A": [{"Y": -0.12, "Ni": -0.23}, {"Ni": -0.06, "Al": -0.07}]}, "structure": {"cell": {"a": 7.017, "c": 3.811}, "sites": [["Y", "3f", 0.418, 0, 0], ["Ni", "1a", 0, 0, 0], ["Ni", "2d", "1/3", "2/3", 0.5], ["Al", "3g", 0.766, 0, 0.5]], "relaxed_in": "r²SCAN", "starting_structure": "a calculated one from the Materials Project", "slab": {"atoms": 27, "thickness_A": 11.4, "surface_cell": {"a": 7.02, "b": 7.02, "gamma": 120.0}}}, "ground_state": {"method": "r²SCAN", "program": "dft", "energy_above_hull_meV_per_atom": 8, "magnetic_order": "none"}, "notes_on_the_results": {"notes": ["The remaining notes are on the crystal's structure and ground state.", "The crystal lies 8 meV per atom above another structure of this formula, one built by analogy with a form of YNiGa, in space group Pnma."]}, "run_times": {"this_property": ["The learned potential PET-OMat, first guess at the structure, which DFT may not use (9 atoms): 9 s on 4 vCPUs (Intel Xeon).", "The learned potential PET-OMat, screening and relaxations of candidate slabs, 3 runs (at most 112 atoms): from 22 s (1 face) to 2.9 min (10 faces) on 16 vCPUs (Intel Xeon), summing to 3.9 min.", "r²SCAN relaxation in a fixed cell, 3 runs (cell with vacuum, 5 steps): from 48 s (27 atoms, 36 k-points) to 84 s (45 atoms, 25 k-points) on 16 vCPUs (AMD EPYC), summing to 3.4 min.", "r²SCAN single point, 3 runs (cell with vacuum): from 30 s (27 atoms, 64 k-points) to 80 s (45 atoms, 49 k-points) on 16 vCPUs (AMD EPYC), summing to 3.1 min.", "r²SCAN single point, 3 runs (9 atoms): from 35 s (1,152 k-points) to 1.9 min (1,320 k-points) on 4 vCPUs (AMD EPYC), summing to 4.3 min.", "Together these used 3.1 vCPU-hours.", "These runs were for 3 cuts of its faces together."]}}